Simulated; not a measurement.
{"formula": "Bi2Se3", "space_group": "R-3m", "property": "relaxed structure and ground state", "method": {"name": "revPBE+D3", "program": "dft", "in_general": "The crystal is relaxed with density functional theory in a plane-wave PAW code, using revPBE+D3, with spin. That is revPBE, a GGA functional, with the D3(BJ) correction for dispersion forces. DFT starts from a learned potential's guess (PET-MAD or PET-OMat) where that lies near the starting structure, and from the starting structure too where the guess goes far. A few collinear magnetic orders are tried wherever a moment survives, and the relaxation keeps the starting symmetry unless such an order lowers it. All this is at 0 K, for perfectly ordered crystals, without zero-point energy, spin–orbit coupling or a Hubbard U.", "caveats": ["Spin–orbit coupling, which is left out, may narrow or close this gap. In our tests on 266 insulators with bismuth, pooled over methods from PBE and r²SCAN to hybrids and G₀W₀, it took 0.45 eV off the gap in the median, and up to 1.7."]}, "structure": {"cell": {"a": 4.12, "c": 28.137}, "sites": [["Bi", "6c", 0, 0, 0.4014], ["Se", "3a", 0, 0, 0], ["Se", "6c", 0, 0, 0.2093]], "relaxed_in": "revPBE+D3", "starting_structure": "a measured one from the Crystallography Open Database", "before_relaxation": {"space_group": "R-3m", "cell": {"a": 4.143, "c": 28.636}, "sites": [["Bi", "6c", 0, 0, 0.4008], ["Se", "3a", 0, 0, 0], ["Se", "6c", 0, 0, 0.2117]]}}, "values": {"volume_Å3_per_atom": 27.57, "density_g_per_cm3": 7.89, "formation_energy_eV_per_atom": -0.41, "band_gap_eV": 0.16, "least_direct_gap_eV": 0.16, "magnetic_order": "none"}, "measured": ["Measured at an unlisted temperature: a = 4.143 Å and c = 28.636 Å (Nakajima, Journal of Physics and Chemistry of Solids, 1963; COD 9011965). The relaxed volume is 2.8% smaller. In the measured cell, the relaxed fractional coordinates put every atom within 0.07 Å of its measured place."], "notes_on_the_results": {"notes": ["Relaxed Bi₂Se₃: space group R-3m, 5 atoms in the primitive cell, 27.57 Å³ per atom, 7.89 g/cm³", "Neighbours: Bi has 6 Se (3 at 2.85 and 3 at 3.05 Å) [BiSe₆ octahedron, angles 85 to 92°]. Se1 has 6 Bi at 3.05 Å. Se2 has 3 Bi at 2.85 Å.", "The strongest bonds, judged by their lengths, form layers, and the shortest contact between those is Se–Se at 3.38 Å.", "Formation energy: −0.410 eV per atom, from rhombohedral Bi (space group R-3m) and trigonal Se (space group P3_121).", "Magnetism: no moments survive from a start with parallel spins.", "Band gap (revPBE+D3): 0.16 eV, direct, at Γ. Spin–orbit coupling, which is left out, may narrow or close this gap. In our tests on 266 insulators with bismuth, pooled over methods from PBE and r²SCAN to hybrids and G₀W₀, it took 0.45 eV off the gap in the median, and up to 1.7."]}, "run_times": {"this_calculation": ["revPBE+D3 single point, 3 runs (5 atoms, 100 k-points): from 4 s (light settings) to 11 s (spin-polarised) on 4 vCPUs (Intel Xeon), summing to 21 s.", "revPBE+D3 relaxation, 2 runs (5 atoms): 21 s (338 k-points, 5 steps) and 31 s (121 k-points, 7 steps) on 4 vCPUs (Intel Xeon).", "revPBE+D3 single point with band energies, 3 runs (5 atoms, 200 k-points): from 7 s (bands at 3 k-points) to 20 s (bands at 104 k-points) on 4 vCPUs (Intel Xeon), summing to 35 s.", "s-dftd3, D3 dispersion energies at several volumes (5 atoms): 1 s on 4 vCPUs (AMD EPYC).", "Together these used 7.3 vCPU-minutes."]}}